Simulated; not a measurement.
{"formula": "SrLaAgSe3", "space_group": "P2_1/m", "property": "band gap under pressure", "method": {"name": "r²SCAN+rVV10, from cells of slightly less and more volume with the shape and atoms relaxed, at 0 K", "program": "dft", "known_error": "In our tests of r²SCAN on nine mostly stiff crystals without moments, the gap's dE/d ln V was on average 1.0 eV from the measured one and its dE/dP 7 meV per GPa, though a soft crystal's error per GPa can be many times that."}, "notes": ["The remaining notes are on the crystal's structure and ground state.", "r²SCAN+rVV10 puts Cu's and Ag's filled d levels too high, so such a compound's gap is typically 0.6 to 1.1 eV too narrow, and can close."], "structure": {"cell": {"a": 7.897, "b": 4.274, "c": 10.053, "beta": 103}, "sites": [["Ag", "2e", 0.0842, 0.25, 0.0858], ["Sr", "2e", 0.2795, 0.25, 0.8094], ["La", "2e", 0.719, 0.25, 0.6463], ["Se", "2e", 0.0147, 0.25, 0.3309], ["Se", "2e", 0.549, 0.25, 0.3485], ["Se", "2e", 0.7191, 0.25, 0.9531]], "relaxed_in": "r²SCAN+rVV10", "starting_structure": "a calculated one from the Open Quantum Materials Database"}, "values": {"gap_slope_with_pressure_meV_per_GPa": null, "gap_slope_with_log_volume_eV": null, "least_direct_gap_slope_with_log_volume_eV": null, "hydrostatic_bulk_modulus_GPa": null}, "ground_state": {"method": "r²SCAN+rVV10", "program": "dft", "energy_above_hull_meV_per_atom": 38, "band_gap_eV": 1.52, "magnetic_order": "none"}, "notes_on_the_results": {"notes": ["Under pressure the cell's shape doesn't follow smoothly, so the numbers that follow may be far off, and don't count as results. With 2% less and more volume (steps of 0.02 in ln V), and the shape and atoms relaxed, the pressure changes by −0.17 and −0.87 GPa, which is a bulk modulus of 17.6 GPa. Each 1% of volume changes a by 0.61%, b by −0.01% and c by 0.69%, and the angles too. The r²SCAN+rVV10 gap changes by +18 meV when squeezed and by −14 meV when stretched, so dE/d ln V is −0.79 eV and dE/dP is 44.7 meV per GPa. The least direct gap changes by +18 meV when squeezed and by −7 meV when stretched. Those make no single slope. The squeezed side alone gives a dE/d ln V of −0.88 eV and the stretched side −0.34, and neither counts as a result."]}, "run_times": {"this_property": ["r²SCAN+rVV10 relaxation in a fixed cell, 9 runs (12 atoms, 120 k-points): from 20 s (6 steps) to 55 s (5 steps) on 16 vCPUs, summing to 5.6 min.", "r²SCAN+rVV10 single point with band energies, 3 runs (12 atoms, 30 k-points): from 5 s (bands at 48 k-points) to 8 s (bands at 57 k-points) on 16 vCPUs (AMD EPYC), summing to 19 s.", "Together these used 95 vCPU-minutes."]}}